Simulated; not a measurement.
{"formula": "LaMn3Si2", "space_group": "C2/m", "property": "altermagnetism and spin splitting", "method": {"name": "r²SCAN", "program": "dft", "known_error": "Its classing of a given order agreed with a second analysis for all 137 antiferromagnets in our tests, so it is as sure as the calculated order and structure."}, "notes": ["These values belong to the calculated collinear order, which may well not be the real one, and another order would have others.", "The remaining notes are on the crystal's structure and ground state.", "r²SCAN can give a metal moments that are too large, or that the real one lacks, and can choose the wrong order.", "r²SCAN's large moments on Mn made several metals' volumes over 5% too large in our tests."], "structure": {"cell": {"a": 15.463, "b": 4.052, "c": 7.628, "beta": 115}, "sites": [["La", "4i", 0.152, 0, 0.0656], ["Mn", "4i", 0.0369, 0, 0.372], ["Mn", "4i", 0.3176, 0, 0.548], ["Mn", "4i", 0.4127, 0, 0.3383], ["Si", "4i", 0.1906, 0, 0.6747], ["Si", "4i", 0.4792, 0, 0.8274]], "relaxed_in": "r²SCAN", "starting_structure": "a calculated one from the Alexandria database"}, "values": {"is_altermagnet": false, "largest_spin_moment_within_a_sphere_μB": 3.5}, "ground_state": {"method": "r²SCAN", "program": "dft", "energy_above_hull_meV_per_atom": 38, "magnetic_order": "antiferromagnetic"}, "notes_on_the_results": {"notes": ["In the calculated order, spins are opposed in all of the Mn2–Mn3 pairs at 2.59 Å and in all of the Mn1–Mn1 pairs at 2.65 Å. An element's sites are numbered as they come in the structure. The real crystal's pattern can be another.", "It isn't an altermagnet, since an inversion takes one spin's atoms to the other's, which makes the two spins' bands the same at every k-point. None of the orders that were searched is one."]}}